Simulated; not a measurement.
{"formula": "SrMg2Sb2", "space_group": "P-3m1", "property": "point defect", "of": {"defect": "Sb vacancy"}, "method": {"name": "HSE06 supercell at one k-point, with the atoms held where r²SCAN+rVV10 left them after a search in PBEsol, and corrected for its size", "program": "VASP 6.6.1, with our DFT code for the band gap and the permittivities, and pydefect 0.10.1 for the correction", "known_error": "Seven anion vacancies' levels were 0.5 eV from measured ones on average."}, "notes": ["Charges from +3 to +1 were calculated, in a supercell of 50 atoms whose images lie 11.3 Å apart. There, at one mean-value k-point, away from Γ, VASP relaxed seven defect structures with PBEsol, and then, with r²SCAN+rVV10, the best at each charge that the defect held. A relaxation stops, often at its first step in the second functional, once it is predicted to gain under 4 meV more in the first or 8 meV in the second, and that gain is counted. One that runs out of steps may have up to 50 meV left. The size correction (after Kumagai and Oba) uses a static permittivity of 13.2 to 14.6 by axis.", "A shallow level's depth isn't the hybrid's own, since the model takes its mass and permittivity from the study in r²SCAN.", "The remaining notes are on the crystal's structure and ground state.", "The gap in r²SCAN+rVV10 is typically 20 to 30% too narrow, by our tests.", "With spin–orbit coupling a gap in r²SCAN+rVV10 is usually too narrow, so it needn't be nearer the real one than the gap without."], "caution": "Some of these results are doubtful; see the notes after them.", "structure": {"cell": {"a": 4.708, "c": 7.821}, "sites": [["Sr", "1a", 0, 0, 0], ["Mg", "2d", "1/3", "2/3", 0.3723], ["Sb", "2d", "1/3", "2/3", 0.7429]], "relaxed_in": "r²SCAN+rVV10", "starting_structure": "a measured one from the Crystallography Open Database"}, "values": {"host_band_gap_eV": 1.5, "stable_charges": [2, 1, 0], "further_charges_may_be_stable": true, "transition_levels": [{"charges": "+2/+1", "above_valence_band_eV": 0.12, "below_conduction_band_eV": 1.37}, {"charges": "+1/0", "above_valence_band_eV": 1.48, "below_conduction_band_eV": 0.02, "kind": "shallow donor"}]}, "ground_state": {"method": "r²SCAN+rVV10", "program": "our DFT code", "energy_above_hull_meV_per_atom": 0, "magnetic_order": "none"}, "notes_on_the_results": {"notes": ["VASP then ran HSE06 on three of the defect's structures and on the perfect cell, with the atoms held. Those are the states that were stable in r²SCAN or might become so, and the hybrid hasn't tested any other charge. The valence-band top is the perfect cell's highest level, moved by r²SCAN's step from its k-point to the true top, and the gap of 1.5 eV is HSE06's by our DFT code. These values leave out spin–orbit coupling, which narrows the ground state's gap by 0.21 eV.", "As the Fermi level rises through the gap, the defect's charge goes from +2 to +1, then 0. (+2/+1) lies 0.12 eV above the valence-band top and 1.37 eV below the conduction-band bottom. (+1/0) is shallow: no supercell had that charge, and a hydrogen-like model with a calculated band mass of 0.32 free-electron masses binds it by roughly 0.023 eV. No negative state was found to be stable in the gap.", "Counting from the valence-band top, the study from r²SCAN+rVV10's energies, in the same gap, has (+2/+1) at 0.07 eV; (+1/0) shallow, about 0.023 eV from the conduction-band bottom by a hydrogen-like model.", "At a charge of +2, with one unpaired electron, its 4 nearest Mg (at first 2.86 to 2.90 Å away) move about 0.2 Å outwards, and its 3 nearest Sr (at first 3.38 Å away) move about 0.15 Å outwards. At a charge of +1, its 4 nearest Mg (at first 2.86 to 2.90 Å away) move about 0.05 Å inwards, and its 3 nearest Sr (at first 3.38 Å away) move about 0.1 Å outwards.", "No run was made at a charge of 0, so a deeper state there isn't ruled out. No run was made at a negative charge, since the search stops where PBEsol shows no level of the defect's own for more electrons, so such a state isn't ruled out. That near the valence-band top, and at so high a charge, (+2/+1) may not lie in the gap at all, given the error of the correction for the cell's size."]}, "run_times": {"this_property": ["Our DFT code, r²SCAN single point, 2 runs (5 atoms): 5 s (75 k-points) and 7 s (288 k-points) on 4 vCPUs (AMD EPYC).", "Our DFT code, r²SCAN single point with band energies, 2 runs (5 atoms, 75 k-points): 6 s (bands at 22 k-points) and 9 s (bands at 68 k-points) on 4 vCPUs (AMD EPYC).", "Our DFT code, HSE06 single point with band energies (5 atoms, 144 k-points, bands at 1 k-point): 16 s on 16 vCPUs (AMD EPYC).", "Our DFT code, r²SCAN single point with band energies (5 atoms, 144 k-points, bands at 4 k-points): 3 s on 4 vCPUs (AMD EPYC).", "Our DFT code, r²SCAN DFPT Γ-point phonons, permittivity and Born charges with their ground state (5 atoms, 144 k-points, 405-point k-mesh for the density and further k-points of its own for the field's response): 48 s on 16 vCPUs (Intel Xeon).", "pydefect, finite-size charge corrections, 13 runs: 2 to 3 s each on 4 vCPUs (AMD EPYC), summing to 27 s.", "Its runs, timed or not, include those on the perfect crystal, and the semilocal search for the defect's structures."]}}